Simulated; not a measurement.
{"formula": "PdNpI6", "space_group": "C2/m", "property": "Mössbauer parameters", "of": {"nucleus": "237Np"}, "method": {"name": "r²SCAN+rVV10", "program": "dft", "known_error": "In our tests its isomer shifts missed 6 measured ones by 6 mm/s on average, of a range of 92."}, "notes": ["The parameters are for atoms at rest. They are calculated with harder PAW data than usual. Velocities are for the γ ray of 59.54 keV. The coupling is eQVzz, for the ground level's tabulated quadrupole moment Q of +3886 mb (Stone, IAEA, INDC(NDS)-0833, 2021).", "The isomer shift is against NpAl₂, from the density at the nucleus by a straight line that is fitted to the measured shifts of 6 sites. So few sites, of which only one is in a metal, make the known error itself unsure. The one of Np(VI) was missed by 16 mm/s when it was left out of the fit. We haven't compared this nucleus's calculated couplings with measured ones.", "Spin–orbit coupling is left out, which can move the gradients at and beside Np and I. In our tests it moved some heavy elements' by next to nothing, and Bi's in Bi₂Se₃ by over half.", "The gradients are those of the magnetic state, whose order, uneven filling of the orbitals or slight distortion can give a site a gradient or an asymmetry that the structure's symmetry forbids.", "The remaining notes are on the crystal's structure and ground state.", "A partly filled 5f shell has several states in r²SCAN, and a calculation can end in one that is up to 0.1 eV per atom above the lowest, with another gap and another ranking of the magnetic orders.", "The ground state's moments on neptunium are the spins alone, without the orbital moments that spin–orbit coupling brings. The real moments on neptunium, and their order, may be quite different, or they may vanish.", "r²SCAN puts the filled 5f levels of neptunium too high and the empty ones too low, so the real gap may be much wider than r²SCAN's, as it was by 1.5 to 2 eV in our tests of three dioxides.", "With spin–orbit coupling a gap in r²SCAN+rVV10 is usually too narrow, so it needn't be nearer the real one than the gap without.", "r²SCAN+rVV10 can choose the wrong magnetic order, or give one to a crystal that really has none."], "caution": "The crystal's structure or ground state is in some doubt; see the notes after the results.", "structure": {"cell": {"a": 7.513, "b": 12.026, "c": 8.195, "beta": 122.33}, "sites": [["Pd", "2a", 0, 0, 0], ["Np", "2c", 0, 0, 0.5], ["I", "4i", 0.459, 0, 0.733], ["I", "8j", 0.0121, 0.1639, 0.2241]], "relaxed_in": "r²SCAN+rVV10", "starting_structure": "a calculated one from the Alexandria database"}, "values": {"sites": {"Np": {"isomer_shift_mm_per_s": 3, "quadrupole_coupling_mm_per_s": null}}}, "ground_state": {"method": "r²SCAN+rVV10", "program": "dft", "energy_above_hull_meV_per_atom": 46, "magnetic_order": "antiferromagnetic"}, "notes_on_the_results": {"notes": ["At Np the calculation gives a quadrupole coupling eQVzz of +32.88 mm/s, from Vzz = +16.8 along b and η = 0.50, with Vzz in 10²¹ V/m².", "No quadrupole coupling is given as a value, since the f shell may be partly filled, and this calculation can't be relied on for which of its orbitals are filled.", "No hyperfine field is given, since at Np it usually comes mostly from the 5f electrons' orbital moment, which needs spin–orbit coupling.", "The remaining notes are on the crystal's structure and ground state.", "Started from a learned potential's guess instead, DFT relaxes the crystal into another form, with space group C2/m and 39.31 Å³ per atom, which is 10 meV per atom lower, and which the energy above the hull doesn't count.", "The ground state's band edges weren't searched for again with spin–orbit coupling, so its gap with that may be too wide."]}, "run_times": {"this_property": ["r²SCAN+rVV10 single point with electric field gradients (16 atoms, 72 k-points, spin-polarised, 800 eV cutoff): 10 min on 16 vCPUs (AMD EPYC)."]}}